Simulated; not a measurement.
{"material": "amorphous Nd₀.₉La₀.₁O₁.₅ on 4H-SiC", "family": "amorphous insulators on GaN and silicon carbide", "design": {"channel": "4H-SiC", "host": "Nd", "guest": "La", "share": 0.1, "nitrogen": 0}, "what": "one periodic stack of amorphous Nd₀.₉La₀.₁O₁.₅ and 4H-SiC(0001), with two interfaces", "formula": "La3Nd31C120H24O63Si120", "method": "Quenched from the melt with the learned potential PET-MAD, and partly relaxed in r²SCAN (our DFT code) with the channel's inner planes held. The barriers use this stack's line-up, HSE06 edges for the channel, and dielectric-dependent PBE0 edges for the vibrating glass. The channel is two mirrored halves, whose backs are capped with hydrogen and face each other across a gap.", "check_against_measurements": {"summary": "Barriers for holes were compared with 18 photoemission values from three groups, mostly of simple oxides on GaN. A change of insulator within one group's values was 0.63 eV off, against 1.03 eV for predicting no change, but among the metal oxides alone it was hardly better than predicting no change. Barriers for electrons failed the same check (1.6 eV off, no better than no change), and oxynitrides, the interface's own dipole and the other properties are unchecked.", "properties": {"barrier for holes": {"bar": "missed, with an error in a change of 0.63 eV, where 0.5 was allowed and predicting no change gives 1.03", "least_change_taken_as_resolved": "0.65 eV"}}, "failed": {"barrier for electrons": "an error in a change of 1.63 eV, against a bar of 0.50 and 1.60 for predicting no change"}}, "known_limit": "Against 12 measured cases on GaN and SiC, ten of this method's conduction edges were within about 0.8 eV, as often high as low. MgO's was about 3 eV too low, and that of an oxide of Al and Ti 1.5 eV too high. So a change in the barrier for electrons between insulators was no better than predicting none. Where our DFT code holds a lanthanide's 4f shell in the core, it uses pslibrary's PAW files with an added f projector. That projector was set by agreement with VASP, so a repeat in VASP isn't wholly independent.", "caveats": ["The learned potential treated Nd as La. DFT has Nd with its 4f shell in the core, so the edges leave out any 4f levels.", "By our own rule, a cell is partly crystallised if its cations' strongest Bragg peak is over half a perfect crystal's. Glassy ones have 0.15 to 0.4 of it, and some lie between.", "The hybrid's gaps of these glasses can miss those of real films by about 2 eV either way. Silica's is 9.9 eV against a measured 8.9 (Afanas'ev and Stesmans, 2000), and MgO's barriers on GaN are 2.3 eV for holes and 0.1 for electrons, against a measured 1.2 and 2.8 (Supardan and colleagues, 2019)."], "caution": "Some of these results are doubtful; see the notes after them.", "quench_ps": 13.8, "partly_crystallised": false, "strongest_bragg_peak_of_the_cations": 0.361, "barriers_ev": {"electrons": 0.191, "holes": 1.62}, "r2scan_gap_at_one_k_point_ev": 1.427, "largest_force_left_ev_angstrom": 0.258, "structure_from_learned_potential": {"lattice_angstrom": [[9.228, 5.328, 0.0], [-9.228, 5.328, 0.0], [0.0, 0.0, 46.744]], "sites_fractional": [["Si", 0.9993, 0.5019, 0.5871], ["Si", 0.169, 0.8397, 0.5877], ["Si", 0.0011, 0.0055, 0.5881], ["Si", 0.1685, 0.3362, 0.5882], ["Si", 0.3322, 0.674, 0.5861], ["Si", 0.3401, 0.1734, 0.587], ["Si", 0.5007, 0.5043, 0.5877], ["Si", 0.6643, 0.8362, 0.5866], ["Si", 0.5006, 0.003, 0.5811], ["Si", 0.6687, 0.3325, 0.5854], ["Si", 0.8332, 0.6688, 0.589], ["Si", 0.8281, 0.1643, 0.5851], ["C", 0.1647, 0.6703, 0.5731], ["C", 0.3331, 0.0041, 0.5724], ["C", 0.1695, 0.1703, 0.574], ["C", 0.3331, 0.5038, 0.5739], ["C", 0.4999, 0.8349, 0.5714], ["C", 0.5033, 0.3389, 0.5729], ["C", 0.6674, 0.6696, 0.574], ["C", 0.8334, 0.0, 0.5727], ["C", 0.6669, 0.1686, 0.5704], ["C", 0.8339, 0.5032, 0.5734], ["C", 0.9997, 0.8366, 0.5745], ["C", 0.0001, 0.3338, 0.5737], ["Si", 0.1658, 0.6672, 0.5328], ["Si", 0.3329, 0.0005, 0.5321], ["Si", 0.1669, 0.1673, 0.5332], ["Si", 0.333, 0.5003, 0.5331], ["Si", 0.5, 0.8334, 0.5316], ["Si", 0.5004, 0.3346, 0.5327], ["Si", 0.6671, 0.667, 0.5332], ["Si", 0.8337, 0.9996, 0.5326], ["Si", 0.6666, 0.1669, 0.5311], ["Si", 0.8336, 0.5012, 0.5329], ["Si", 0.9995, 0.8336, 0.5334], ["Si", 0.0005, 0.3336, 0.533], ["C", 0.1667, 0.5, 0.519], ["C", 0.3333, 0.8333, 0.519], ["C", 0.1667, 1.0, 0.519], ["C", 0.3333, 0.3333, 0.519], ["C", 0.5, 0.6667, 0.519], ["C", 0.5, 0.1667, 0.519], ["C", 0.6667, 0.5, 0.519], ["C", 0.8333, 0.8333, 0.519], ["C", 0.6667, 1.0, 0.519], ["C", 0.8333, 0.3333, 0.519], ["C", 0.0, 0.6667, 0.519], ["C", 0.0, 0.1667, 0.519], ["Si", 0.1667, 0.5, 0.4785], ["Si", 0.3333, 0.8333, 0.4785], ["Si", 0.1667, 1.0, 0.4785], ["Si", 0.3333, 0.3333, 0.4785], ["Si", 0.5, 0.6667, 0.4785], ["Si", 0.5, 0.1667, 0.4785], ["Si", 0.6667, 0.5, 0.4785], ["Si", 0.8333, 0.8333, 0.4785], ["Si", 0.6667, 1.0, 0.4785], ["Si", 0.8333, 0.3333, 0.4785], ["Si", 0.0, 0.6667, 0.4785], ["Si", 0.0, 0.1667, 0.4785], ["C", 0.1667, 0.6667, 0.465], ["C", 0.3333, 0.0, 0.465], ["C", 0.1667, 0.1667, 0.465], ["C", 0.3333, 0.5, 0.465], ["C", 0.5, 0.8333, 0.465], ["C", 0.5, 0.3333, 0.465], ["C", 0.6667, 0.6667, 0.465], ["C", 0.8333, 0.0, 0.465], ["C", 0.6667, 0.1667, 0.465], ["C", 0.8333, 0.5, 0.465], ["C", 0.0, 0.8333, 0.465], ["C", 0.0, 0.3333, 0.465], ["Si", 0.1667, 0.6667, 0.4247], ["Si", 0.3333, 0.0, 0.4247], ["Si", 0.1667, 0.1667, 0.4247], ["Si", 0.3333, 0.5, 0.4247], ["Si", 0.5, 0.8333, 0.4247], ["Si", 0.5, 0.3333, 0.4247], ["Si", 0.6667, 0.6667, 0.4247], ["Si", 0.8333, 0.0, 0.4247], ["Si", 0.6667, 0.1667, 0.4247], ["Si", 0.8333, 0.5, 0.4247], ["Si", 0.0, 0.8333, 0.4247], ["Si", 0.0, 0.3333, 0.4247], ["C", 1.0, 0.5, 0.4113], ["C", 0.1667, 0.8333, 0.4113], ["C", 0.0, 0.0, 0.4113], ["C", 0.1667, 0.3333, 0.4113], ["C", 0.3333, 0.6667, 0.4113], ["C", 0.3333, 0.1667, 0.4113], ["C", 0.5, 0.5, 0.4113], ["C", 0.6667, 0.8333, 0.4113], ["C", 0.5, 1.0, 0.4113], ["C", 0.6667, 0.3333, 0.4113], ["C", 0.8333, 0.6667, 0.4113], ["C", 0.8333, 0.1667, 0.4113], ["Si", 1.0, 0.5, 0.3708], ["Si", 0.1667, 0.8333, 0.3708], ["Si", 0.0, 0.0, 0.3708], ["Si", 0.1667, 0.3333, 0.3708], ["Si", 0.3333, 0.6667, 0.3708], ["Si", 0.3333, 0.1667, 0.3708], ["Si", 0.5, 0.5, 0.3708], ["Si", 0.6667, 0.8333, 0.3708], ["Si", 0.5, 1.0, 0.3708], ["Si", 0.6667, 0.3333, 0.3708], ["Si", 0.8333, 0.6667, 0.3708], ["Si", 0.8333, 0.1667, 0.3708], ["C", 0.1667, 0.6667, 0.3573], ["C", 0.3333, 0.0, 0.3573], ["C", 0.1667, 0.1667, 0.3573], ["C", 0.3333, 0.5, 0.3573], ["C", 0.5, 0.8333, 0.3573], ["C", 0.5, 0.3333, 0.3573], ["C", 0.6667, 0.6667, 0.3573], ["C", 0.8333, 0.0, 0.3573], ["C", 0.6667, 0.1667, 0.3573], ["C", 0.8333, 0.5, 0.3573], ["C", 0.0, 0.8333, 0.3573], ["C", 0.0, 0.3333, 0.3573], ["H", 0.1667, 0.6667, 0.3344], ["H", 0.3333, 0.0, 0.3344], ["H", 0.1667, 0.1667, 0.3344], ["H", 0.3333, 0.5, 0.3344], ["H", 0.5, 0.8333, 0.3344], ["H", 0.5, 0.3333, 0.3344], ["H", 0.6667, 0.6667, 0.3344], ["H", 0.8333, 0.0, 0.3344], ["H", 0.6667, 0.1667, 0.3344], ["H", 0.8333, 0.5, 0.3344], ["H", 0.0, 0.8333, 0.3344], ["H", 0.0, 0.3333, 0.3344], ["Si", 0.0072, 0.498, 0.9993], ["Si", 0.1658, 0.8294, 0.0008], ["Si", 0.9997, 0.9967, 0.9975], ["Si", 0.1685, 0.3331, 0.0007], ["Si", 0.3353, 0.6682, 0.0093], ["Si", 0.3314, 0.1645, 0.9993], ["Si", 0.503, 0.5051, 0.9991], ["Si", 0.667, 0.8342, 0.9975], ["Si", 0.4945, 0.9979, 0.9989], ["Si", 0.6682, 0.3319, 0.997], ["Si", 0.836, 0.6642, 0.9986], ["Si", 0.8344, 0.1643, 0.999], ["C", 0.1661, 0.6647, 0.0153], ["C", 0.3316, 0.9989, 0.0137], ["C", 0.1654, 0.1645, 0.0129], ["C", 0.3355, 0.4996, 0.0147], ["C", 0.5037, 0.8366, 0.0137], ["C", 0.5014, 0.3346, 0.0117], ["C", 0.6696, 0.6689, 0.0124], ["C", 0.8335, 0.9975, 0.0123], ["C", 0.6653, 0.1647, 0.012], ["C", 0.8366, 0.4971, 0.012], ["C", 0.9997, 0.8319, 0.013], ["C", 0.0009, 0.3311, 0.0136], ["Si", 0.1656, 0.6662, 0.0553], ["Si", 0.3332, 0.0005, 0.0538], ["Si", 0.1657, 0.1655, 0.0534], ["Si", 0.3338, 0.4992, 0.055], ["Si", 0.5018, 0.8349, 0.0545], ["Si", 0.5009, 0.3337, 0.0529], ["Si", 0.6678, 0.6675, 0.0532], ["Si", 0.8336, 0.9992, 0.053], ["Si", 0.6664, 0.1668, 0.0529], ["Si", 0.8335, 0.499, 0.053], ["Si", 0.9995, 0.8336, 0.0534], ["Si", 0.9994, 0.3324, 0.0537], ["C", 0.1667, 0.5, 0.0672], ["C", 0.3333, 0.8333, 0.0672], ["C", 0.1667, 1.0, 0.0672], ["C", 0.3333, 0.3333, 0.0672], ["C", 0.5, 0.6667, 0.0672], ["C", 0.5, 0.1667, 0.0672], ["C", 0.6667, 0.5, 0.0672], ["C", 0.8333, 0.8333, 0.0672], ["C", 0.6667, 1.0, 0.0672], ["C", 0.8333, 0.3333, 0.0672], ["C", 0.0, 0.6667, 0.0672], ["C", 0.0, 0.1667, 0.0672], ["Si", 0.1667, 0.5, 0.1077], ["Si", 0.3333, 0.8333, 0.1077], ["Si", 0.1667, 1.0, 0.1077], ["Si", 0.3333, 0.3333, 0.1077], ["Si", 0.5, 0.6667, 0.1077], ["Si", 0.5, 0.1667, 0.1077], ["Si", 0.6667, 0.5, 0.1077], ["Si", 0.8333, 0.8333, 0.1077], ["Si", 0.6667, 1.0, 0.1077], ["Si", 0.8333, 0.3333, 0.1077], ["Si", 0.0, 0.6667, 0.1077], ["Si", 0.0, 0.1667, 0.1077], ["C", 0.1667, 0.6667, 0.1212], ["C", 0.3333, 0.0, 0.1212], ["C", 0.1667, 0.1667, 0.1212], ["C", 0.3333, 0.5, 0.1212], ["C", 0.5, 0.8333, 0.1212], ["C", 0.5, 0.3333, 0.1212], ["C", 0.6667, 0.6667, 0.1212], ["C", 0.8333, 0.0, 0.1212], ["C", 0.6667, 0.1667, 0.1212], ["C", 0.8333, 0.5, 0.1212], ["C", 0.0, 0.8333, 0.1212], ["C", 0.0, 0.3333, 0.1212], ["Si", 0.1667, 0.6667, 0.1616], ["Si", 0.3333, 0.0, 0.1616], ["Si", 0.1667, 0.1667, 0.1616], ["Si", 0.3333, 0.5, 0.1616], ["Si", 0.5, 0.8333, 0.1616], ["Si", 0.5, 0.3333, 0.1616], ["Si", 0.6667, 0.6667, 0.1616], ["Si", 0.8333, 0.0, 0.1616], ["Si", 0.6667, 0.1667, 0.1616], ["Si", 0.8333, 0.5, 0.1616], ["Si", 0.0, 0.8333, 0.1616], ["Si", 0.0, 0.3333, 0.1616], ["C", 1.0, 0.5, 0.1749], ["C", 0.1667, 0.8333, 0.1749], ["C", 0.0, 0.0, 0.1749], ["C", 0.1667, 0.3333, 0.1749], ["C", 0.3333, 0.6667, 0.1749], ["C", 0.3333, 0.1667, 0.1749], ["C", 0.5, 0.5, 0.1749], ["C", 0.6667, 0.8333, 0.1749], ["C", 0.5, 1.0, 0.1749], ["C", 0.6667, 0.3333, 0.1749], ["C", 0.8333, 0.6667, 0.1749], ["C", 0.8333, 0.1667, 0.1749], ["Si", 1.0, 0.5, 0.2155], ["Si", 0.1667, 0.8333, 0.2155], ["Si", 0.0, 0.0, 0.2155], ["Si", 0.1667, 0.3333, 0.2155], ["Si", 0.3333, 0.6667, 0.2155], ["Si", 0.3333, 0.1667, 0.2155], ["Si", 0.5, 0.5, 0.2155], ["Si", 0.6667, 0.8333, 0.2155], ["Si", 0.5, 1.0, 0.2155], ["Si", 0.6667, 0.3333, 0.2155], ["Si", 0.8333, 0.6667, 0.2155], ["Si", 0.8333, 0.1667, 0.2155], ["C", 0.1667, 0.6667, 0.2289], ["C", 0.3333, 0.0, 0.2289], ["C", 0.1667, 0.1667, 0.2289], ["C", 0.3333, 0.5, 0.2289], ["C", 0.5, 0.8333, 0.2289], ["C", 0.5, 0.3333, 0.2289], ["C", 0.6667, 0.6667, 0.2289], ["C", 0.8333, 0.0, 0.2289], ["C", 0.6667, 0.1667, 0.2289], ["C", 0.8333, 0.5, 0.2289], ["C", 0.0, 0.8333, 0.2289], ["C", 0.0, 0.3333, 0.2289], ["H", 0.1667, 0.6667, 0.2518], ["H", 0.3333, 0.0, 0.2518], ["H", 0.1667, 0.1667, 0.2518], ["H", 0.3333, 0.5, 0.2518], ["H", 0.5, 0.8333, 0.2518], ["H", 0.5, 0.3333, 0.2518], ["H", 0.6667, 0.6667, 0.2518], ["H", 0.8333, 0.0, 0.2518], ["H", 0.6667, 0.1667, 0.2518], ["H", 0.8333, 0.5, 0.2518], ["H", 0.0, 0.8333, 0.2518], ["H", 0.0, 0.3333, 0.2518], ["Nd", 0.3076, 0.6079, 0.946], ["Nd", 0.2068, 0.1232, 0.6588], ["O", 0.8134, 0.5506, 0.6875], ["O", 0.5666, 0.9737, 0.742], ["O", 0.0492, 0.2042, 0.8513], ["O", 0.4548, 0.7901, 0.6779], ["O", 0.4991, 0.5059, 0.6228], ["Nd", 0.9893, 0.537, 0.7265], ["O", 0.9988, 0.9928, 0.9624], ["O", 0.7925, 0.2925, 0.7388], ["O", 0.3044, 0.4587, 0.9117], ["O", 0.4762, 0.9804, 0.9645], ["O", 0.8681, 0.0003, 0.9045], ["O", 0.5358, 0.1761, 0.6768], ["O", 0.5035, 0.6475, 0.7492], ["O", 0.6713, 0.3111, 0.6195], ["O", 0.3155, 0.6153, 0.8452], ["O", 0.0373, 0.9, 0.6739], ["Nd", 0.0219, 0.1522, 0.8007], ["Nd", 0.9639, 0.7274, 0.7954], ["O", 0.2181, 0.1572, 0.8969], ["Nd", 0.6818, 0.8742, 0.7719], ["Nd", 0.2217, 0.5516, 0.7922], ["O", 0.6731, 0.2698, 0.8394], ["O", 0.4525, 0.4579, 0.6891], ["Nd", 0.3488, 0.5613, 0.6553], ["O", 0.1867, 0.3531, 0.9664], ["Nd", 0.7556, 0.2855, 0.792], ["O", 0.7677, 0.0617, 0.6715], ["O", 0.1374, 0.692, 0.7762], ["O", 0.2869, 0.7547, 0.9127], ["O", 0.4821, 0.1423, 0.9104], ["O", 0.1578, 0.7719, 0.7113], ["Nd", 0.8477, 0.2386, 0.863], ["Nd", 0.5863, 0.8139, 0.8502], ["O", 0.1822, 0.8572, 0.6222], ["O", 0.9762, 0.9268, 0.8165], ["O", 0.9281, 0.5029, 0.8717], ["Nd", 0.6492, 0.0699, 0.9291], ["Nd", 0.2736, 0.3429, 0.7288], ["O", 0.3245, 0.1573, 0.9645], ["O", 0.357, 0.18, 0.6215], ["Nd", 0.0449, 0.9145, 0.7231], ["O", 0.9986, 0.4999, 0.6219], ["Nd", 0.9681, 0.2981, 0.6522], ["Nd", 0.7894, 0.7792, 0.9278], ["Nd", 0.7231, 0.52, 0.8592], ["O", 0.7499, 0.057, 0.8063], ["Nd", 0.6643, 0.6019, 0.7209], ["Nd", 0.0518, 0.689, 0.657], ["Nd", 0.1674, 0.6943, 0.8711], ["O", 0.2243, 0.9164, 0.8539], ["Nd", 0.5151, 0.1724, 0.7242], ["O", 0.7381, 0.7482, 0.8674], ["Nd", 0.8347, 0.1036, 0.7176], ["O", 0.1882, 0.5074, 0.7398], ["O", 0.6801, 0.5075, 0.9084], ["O", 0.6127, 0.0223, 0.8736], ["O", 0.6504, 0.8415, 0.6212], ["O", 0.7538, 0.5133, 0.8048], ["Nd", 0.0353, 0.1951, 0.9313], ["O", 0.8677, 0.2791, 0.9112], ["Nd", 0.4501, 0.1202, 0.8627], ["O", 0.9868, 0.3699, 0.8037], ["O", 0.2763, 0.1255, 0.7163], ["O", 0.1711, 0.3383, 0.6238], ["La", 0.618, 0.4146, 0.6541], ["O", 0.4919, 0.5209, 0.9646], ["O", 0.259, 0.3465, 0.7838], ["O", 0.7914, 0.8525, 0.7089], ["O", 0.3398, 0.6985, 0.6203], ["O", 0.9471, 0.0475, 0.7547], ["O", 0.8307, 0.6673, 0.6243], ["O", 0.8406, 0.1637, 0.9644], ["O", 0.1068, 0.517, 0.6787], ["O", 0.6694, 0.3323, 0.9617], ["Nd", 0.813, 0.8622, 0.656], ["Nd", 0.4618, 0.3428, 0.9315], ["O", 0.883, 0.6915, 0.7489], ["O", 0.5277, 0.3708, 0.749], ["O", 0.4681, 0.3717, 0.8452], ["Nd", 0.2779, 0.3801, 0.8663], ["La", 0.5556, 0.9997, 0.6467], ["La", 0.5132, 0.4683, 0.7939], ["O", 0.0742, 0.2123, 0.6913], ["O", 0.1635, 0.8047, 0.9671], ["O", 0.0403, 0.5076, 0.9649], ["O", 0.5824, 0.706, 0.8071], ["Nd", 0.8776, 0.497, 0.93], ["O", 0.6526, 0.8354, 0.9627], ["O", 0.0014, 0.0178, 0.6232], ["O", 0.0085, 0.7935, 0.9045], ["Nd", 0.2363, 0.953, 0.9306], ["Nd", 0.0172, 0.962, 0.8686], ["Nd", 0.3661, 0.755, 0.7228], ["O", 0.8016, 0.1493, 0.619], ["O", 0.8371, 0.657, 0.9639]]}, "structure_after_r2scan": {"lattice_angstrom": [[9.228, 5.328, 0.0], [-9.228, 5.328, 0.0], [0.0, 0.0, 46.744]], "sites_fractional": [["Si", 0.9983, 0.5011, 0.5876], ["Si", 0.1665, 0.8356, 0.5875], ["Si", 0.9999, 0.0031, 0.5873], ["Si", 0.1677, 0.3349, 0.5885], ["Si", 0.3299, 0.6715, 0.5866], ["Si", 0.3409, 0.1732, 0.5874], ["Si", 0.5, 0.5045, 0.5884], ["Si", 0.6671, 0.837, 0.5876], ["Si", 0.499, 0.0012, 0.5767], ["Si", 0.6674, 0.3331, 0.5865], ["Si", 0.8338, 0.669, 0.5883], ["Si", 0.8308, 0.1649, 0.5859], ["C", 0.1639, 0.6683, 0.573], ["C", 0.3325, 0.0027, 0.5727], ["C", 0.1695, 0.1692, 0.5745], ["C", 0.3324, 0.5027, 0.5744], ["C", 0.5003, 0.8341, 0.5723], ["C", 0.5029, 0.3389, 0.5734], ["C", 0.6667, 0.6696, 0.5743], ["C", 0.8333, 0.0006, 0.5729], ["C", 0.6668, 0.168, 0.5714], ["C", 0.8329, 0.5016, 0.5737], ["C", 1.0, 0.8361, 0.5738], ["C", 0.0003, 0.3339, 0.5741], ["Si", 0.165, 0.6661, 0.5329], ["Si", 0.3321, 0.0003, 0.5316], ["Si", 0.1673, 0.1677, 0.5333], ["Si", 0.3325, 0.4996, 0.5334], ["Si", 0.5003, 0.8326, 0.5314], ["Si", 0.5006, 0.3353, 0.533], ["Si", 0.6671, 0.6671, 0.5334], ["Si", 0.8339, 0.9996, 0.5327], ["Si", 0.6673, 0.1674, 0.531], ["Si", 0.8332, 0.501, 0.5331], ["Si", 0.9992, 0.8331, 0.5332], ["Si", 0.001, 0.3336, 0.5332], ["C", 0.1667, 0.5, 0.519], ["C", 0.3333, 0.8333, 0.519], ["C", 0.1667, 1.0, 0.519], ["C", 0.3333, 0.3333, 0.519], ["C", 0.5, 0.6667, 0.519], ["C", 0.5, 0.1667, 0.519], ["C", 0.6667, 0.5, 0.519], ["C", 0.8333, 0.8333, 0.519], ["C", 0.6667, 1.0, 0.519], ["C", 0.8333, 0.3333, 0.519], ["C", 0.0, 0.6667, 0.519], ["C", 0.0, 0.1667, 0.519], ["Si", 0.1667, 0.5, 0.4785], ["Si", 0.3333, 0.8333, 0.4785], ["Si", 0.1667, 1.0, 0.4785], ["Si", 0.3333, 0.3333, 0.4785], ["Si", 0.5, 0.6667, 0.4785], ["Si", 0.5, 0.1667, 0.4785], ["Si", 0.6667, 0.5, 0.4785], ["Si", 0.8333, 0.8333, 0.4785], ["Si", 0.6667, 1.0, 0.4785], ["Si", 0.8333, 0.3333, 0.4785], ["Si", 0.0, 0.6667, 0.4785], ["Si", 0.0, 0.1667, 0.4785], ["C", 0.1667, 0.6667, 0.465], ["C", 0.3333, 0.0, 0.465], ["C", 0.1667, 0.1667, 0.465], ["C", 0.3333, 0.5, 0.465], ["C", 0.5, 0.8333, 0.465], ["C", 0.5, 0.3333, 0.465], ["C", 0.6667, 0.6667, 0.465], ["C", 0.8333, 0.0, 0.465], ["C", 0.6667, 0.1667, 0.465], ["C", 0.8333, 0.5, 0.465], ["C", 0.0, 0.8333, 0.465], ["C", 0.0, 0.3333, 0.465], ["Si", 0.1667, 0.6667, 0.4247], ["Si", 0.3333, 0.0, 0.4247], ["Si", 0.1667, 0.1667, 0.4247], ["Si", 0.3333, 0.5, 0.4247], ["Si", 0.5, 0.8333, 0.4247], ["Si", 0.5, 0.3333, 0.4247], ["Si", 0.6667, 0.6667, 0.4247], ["Si", 0.8333, 0.0, 0.4247], ["Si", 0.6667, 0.1667, 0.4247], ["Si", 0.8333, 0.5, 0.4247], ["Si", 0.0, 0.8333, 0.4247], ["Si", 0.0, 0.3333, 0.4247], ["C", 1.0, 0.5, 0.4113], ["C", 0.1667, 0.8333, 0.4113], ["C", 0.0, 0.0, 0.4113], ["C", 0.1667, 0.3333, 0.4113], ["C", 0.3333, 0.6667, 0.4113], ["C", 0.3333, 0.1667, 0.4113], ["C", 0.5, 0.5, 0.4113], ["C", 0.6667, 0.8333, 0.4113], ["C", 0.5, 1.0, 0.4113], ["C", 0.6667, 0.3333, 0.4113], ["C", 0.8333, 0.6667, 0.4113], ["C", 0.8333, 0.1667, 0.4113], ["Si", 1.0, 0.5, 0.3708], ["Si", 0.1667, 0.8333, 0.3708], ["Si", 0.0, 0.0, 0.3708], ["Si", 0.1667, 0.3333, 0.3708], ["Si", 0.3333, 0.6667, 0.3708], ["Si", 0.3333, 0.1667, 0.3708], ["Si", 0.5, 0.5, 0.3708], ["Si", 0.6667, 0.8333, 0.3708], ["Si", 0.5, 1.0, 0.3708], ["Si", 0.6667, 0.3333, 0.3708], ["Si", 0.8333, 0.6667, 0.3708], ["Si", 0.8333, 0.1667, 0.3708], ["C", 0.1667, 0.6667, 0.3573], ["C", 0.3333, 0.0, 0.3573], ["C", 0.1667, 0.1667, 0.3573], ["C", 0.3333, 0.5, 0.3573], ["C", 0.5, 0.8333, 0.3573], ["C", 0.5, 0.3333, 0.3573], ["C", 0.6667, 0.6667, 0.3573], ["C", 0.8333, 0.0, 0.3573], ["C", 0.6667, 0.1667, 0.3573], ["C", 0.8333, 0.5, 0.3573], ["C", 0.0, 0.8333, 0.3573], ["C", 0.0, 0.3333, 0.3573], ["H", 0.1667, 0.6667, 0.3344], ["H", 0.3333, 0.0, 0.3344], ["H", 0.1667, 0.1667, 0.3344], ["H", 0.3333, 0.5, 0.3344], ["H", 0.5, 0.8333, 0.3344], ["H", 0.5, 0.3333, 0.3344], ["H", 0.6667, 0.6667, 0.3344], ["H", 0.8333, 0.0, 0.3344], ["H", 0.6667, 0.1667, 0.3344], ["H", 0.8333, 0.5, 0.3344], ["H", 0.0, 0.8333, 0.3344], ["H", 0.0, 0.3333, 0.3344], ["Si", 0.0059, 0.4967, 0.9989], ["Si", 0.1663, 0.8308, 0.0007], ["Si", 0.9972, 0.9932, 0.9981], ["Si", 0.1653, 0.3303, 0.9994], ["Si", 0.3332, 0.6677, 0.0109], ["Si", 0.3309, 0.1623, 0.9989], ["Si", 0.5034, 0.5014, 0.9992], ["Si", 0.6654, 0.8294, 0.9968], ["Si", 0.4951, 0.9981, 0.9984], ["Si", 0.6661, 0.3302, 0.9977], ["Si", 0.8368, 0.6607, 0.999], ["Si", 0.8314, 0.1615, 0.9988], ["C", 0.165, 0.664, 0.0151], ["C", 0.3325, 0.9985, 0.0136], ["C", 0.1646, 0.1635, 0.0123], ["C", 0.3336, 0.4987, 0.0135], ["C", 0.5023, 0.8341, 0.013], ["C", 0.4994, 0.3321, 0.0121], ["C", 0.6693, 0.6662, 0.0122], ["C", 0.8309, 0.9948, 0.0122], ["C", 0.6646, 0.1633, 0.0121], ["C", 0.8357, 0.4946, 0.0125], ["C", 0.9993, 0.8302, 0.0133], ["C", 0.9994, 0.329, 0.013], ["Si", 0.1648, 0.666, 0.0553], ["Si", 0.3334, 0.0008, 0.0535], ["Si", 0.1652, 0.1652, 0.053], ["Si", 0.3331, 0.4986, 0.0549], ["Si", 0.502, 0.8351, 0.0545], ["Si", 0.5006, 0.3331, 0.0529], ["Si", 0.6683, 0.6672, 0.0529], ["Si", 0.833, 0.9984, 0.0528], ["Si", 0.6661, 0.1667, 0.0528], ["Si", 0.8334, 0.4981, 0.053], ["Si", 0.9996, 0.8334, 0.0534], ["Si", 0.9988, 0.3316, 0.0533], ["C", 0.1667, 0.5, 0.0672], ["C", 0.3333, 0.8333, 0.0672], ["C", 0.1667, 1.0, 0.0672], ["C", 0.3333, 0.3333, 0.0672], ["C", 0.5, 0.6667, 0.0672], ["C", 0.5, 0.1667, 0.0672], ["C", 0.6667, 0.5, 0.0672], ["C", 0.8333, 0.8333, 0.0672], ["C", 0.6667, 1.0, 0.0672], ["C", 0.8333, 0.3333, 0.0672], ["C", 0.0, 0.6667, 0.0672], ["C", 0.0, 0.1667, 0.0672], ["Si", 0.1667, 0.5, 0.1077], ["Si", 0.3333, 0.8333, 0.1077], ["Si", 0.1667, 1.0, 0.1077], ["Si", 0.3333, 0.3333, 0.1077], ["Si", 0.5, 0.6667, 0.1077], ["Si", 0.5, 0.1667, 0.1077], ["Si", 0.6667, 0.5, 0.1077], ["Si", 0.8333, 0.8333, 0.1077], ["Si", 0.6667, 1.0, 0.1077], ["Si", 0.8333, 0.3333, 0.1077], ["Si", 0.0, 0.6667, 0.1077], ["Si", 0.0, 0.1667, 0.1077], ["C", 0.1667, 0.6667, 0.1212], ["C", 0.3333, 0.0, 0.1212], ["C", 0.1667, 0.1667, 0.1212], ["C", 0.3333, 0.5, 0.1212], ["C", 0.5, 0.8333, 0.1212], ["C", 0.5, 0.3333, 0.1212], ["C", 0.6667, 0.6667, 0.1212], ["C", 0.8333, 0.0, 0.1212], ["C", 0.6667, 0.1667, 0.1212], ["C", 0.8333, 0.5, 0.1212], ["C", 0.0, 0.8333, 0.1212], ["C", 0.0, 0.3333, 0.1212], ["Si", 0.1667, 0.6667, 0.1616], ["Si", 0.3333, 0.0, 0.1616], ["Si", 0.1667, 0.1667, 0.1616], ["Si", 0.3333, 0.5, 0.1616], ["Si", 0.5, 0.8333, 0.1616], ["Si", 0.5, 0.3333, 0.1616], ["Si", 0.6667, 0.6667, 0.1616], ["Si", 0.8333, 0.0, 0.1616], ["Si", 0.6667, 0.1667, 0.1616], ["Si", 0.8333, 0.5, 0.1616], ["Si", 0.0, 0.8333, 0.1616], ["Si", 0.0, 0.3333, 0.1616], ["C", 1.0, 0.5, 0.1749], ["C", 0.1667, 0.8333, 0.1749], ["C", 0.0, 0.0, 0.1749], ["C", 0.1667, 0.3333, 0.1749], ["C", 0.3333, 0.6667, 0.1749], ["C", 0.3333, 0.1667, 0.1749], ["C", 0.5, 0.5, 0.1749], ["C", 0.6667, 0.8333, 0.1749], ["C", 0.5, 1.0, 0.1749], ["C", 0.6667, 0.3333, 0.1749], ["C", 0.8333, 0.6667, 0.1749], ["C", 0.8333, 0.1667, 0.1749], ["Si", 1.0, 0.5, 0.2155], ["Si", 0.1667, 0.8333, 0.2155], ["Si", 0.0, 0.0, 0.2155], ["Si", 0.1667, 0.3333, 0.2155], ["Si", 0.3333, 0.6667, 0.2155], ["Si", 0.3333, 0.1667, 0.2155], ["Si", 0.5, 0.5, 0.2155], ["Si", 0.6667, 0.8333, 0.2155], ["Si", 0.5, 1.0, 0.2155], ["Si", 0.6667, 0.3333, 0.2155], ["Si", 0.8333, 0.6667, 0.2155], ["Si", 0.8333, 0.1667, 0.2155], ["C", 0.1667, 0.6667, 0.2289], ["C", 0.3333, 0.0, 0.2289], ["C", 0.1667, 0.1667, 0.2289], ["C", 0.3333, 0.5, 0.2289], ["C", 0.5, 0.8333, 0.2289], ["C", 0.5, 0.3333, 0.2289], ["C", 0.6667, 0.6667, 0.2289], ["C", 0.8333, 0.0, 0.2289], ["C", 0.6667, 0.1667, 0.2289], ["C", 0.8333, 0.5, 0.2289], ["C", 0.0, 0.8333, 0.2289], ["C", 0.0, 0.3333, 0.2289], ["H", 0.1667, 0.6667, 0.2518], ["H", 0.3333, 0.0, 0.2518], ["H", 0.1667, 0.1667, 0.2518], ["H", 0.3333, 0.5, 0.2518], ["H", 0.5, 0.8333, 0.2518], ["H", 0.5, 0.3333, 0.2518], ["H", 0.6667, 0.6667, 0.2518], ["H", 0.8333, 0.0, 0.2518], ["H", 0.6667, 0.1667, 0.2518], ["H", 0.8333, 0.5, 0.2518], ["H", 0.0, 0.8333, 0.2518], ["H", 0.0, 0.3333, 0.2518], ["Nd", 0.3299, 0.5973, 0.9462], ["Nd", 0.1894, 0.1311, 0.6537], ["O", 0.8105, 0.5948, 0.681], ["O", 0.5431, 0.9823, 0.7468], ["O", 0.0453, 0.183, 0.8544], ["O", 0.4778, 0.7983, 0.6778], ["O", 0.4956, 0.5059, 0.6237], ["Nd", 0.0206, 0.5504, 0.7312], ["O", 0.9914, 0.9846, 0.963], ["O", 0.827, 0.3024, 0.7433], ["O", 0.3641, 0.4894, 0.9095], ["O", 0.4836, 0.9835, 0.9639], ["O", 0.8434, 0.9748, 0.9072], ["O", 0.5446, 0.1866, 0.6814], ["O", 0.5463, 0.691, 0.7495], ["O", 0.6667, 0.3091, 0.6206], ["O", 0.2966, 0.5964, 0.8504], ["O", 0.0601, 0.9101, 0.6723], ["Nd", 0.031, 0.1542, 0.8027], ["Nd", 0.9576, 0.7461, 0.7921], ["O", 0.2169, 0.1645, 0.9019], ["Nd", 0.6668, 0.9095, 0.7777], ["Nd", 0.2315, 0.5557, 0.7983], ["O", 0.6856, 0.2795, 0.8397], ["O", 0.463, 0.4785, 0.6909], ["Nd", 0.3554, 0.5729, 0.6564], ["O", 0.1816, 0.3489, 0.9646], ["Nd", 0.82, 0.3421, 0.7955], ["O", 0.7835, 0.0972, 0.6749], ["O", 0.0659, 0.6149, 0.7815], ["O", 0.3178, 0.7605, 0.9141], ["O", 0.4973, 0.1394, 0.9092], ["O", 0.1787, 0.7814, 0.7139], ["Nd", 0.8528, 0.2281, 0.8623], ["Nd", 0.5597, 0.7632, 0.8589], ["O", 0.177, 0.8503, 0.6217], ["O", 0.022, 0.9473, 0.8187], ["O", 0.9318, 0.4921, 0.8771], ["Nd", 0.6524, 0.0357, 0.9284], ["Nd", 0.3074, 0.363, 0.7311], ["O", 0.3268, 0.1544, 0.964], ["O", 0.3591, 0.1768, 0.6219], ["Nd", 0.068, 0.9215, 0.7206], ["O", 0.9964, 0.4991, 0.6225], ["Nd", 0.9758, 0.3093, 0.6529], ["Nd", 0.8036, 0.7616, 0.9285], ["Nd", 0.7312, 0.5116, 0.8615], ["O", 0.7898, 0.1091, 0.8067], ["Nd", 0.6879, 0.6333, 0.7212], ["Nd", 0.0509, 0.6886, 0.6567], ["Nd", 0.1652, 0.6909, 0.8768], ["O", 0.2353, 0.915, 0.8594], ["Nd", 0.528, 0.1856, 0.7291], ["O", 0.7624, 0.7448, 0.8644], ["Nd", 0.8747, 0.1151, 0.7192], ["O", 0.225, 0.5381, 0.7426], ["O", 0.6879, 0.5081, 0.9102], ["O", 0.6113, 0.9946, 0.8702], ["O", 0.6594, 0.8469, 0.6223], ["O", 0.7652, 0.5442, 0.808], ["Nd", 0.0232, 0.1686, 0.9323], ["O", 0.8607, 0.2505, 0.9112], ["Nd", 0.4711, 0.0988, 0.8628], ["O", 0.0229, 0.376, 0.8157], ["O", 0.2878, 0.1332, 0.7294], ["O", 0.1684, 0.3316, 0.6248], ["La", 0.6097, 0.4126, 0.6557], ["O", 0.4902, 0.5108, 0.9646], ["O", 0.2689, 0.362, 0.7857], ["O", 0.8214, 0.8756, 0.705], ["O", 0.3373, 0.6954, 0.6205], ["O", 0.9143, 0.0115, 0.7607], ["O", 0.8364, 0.6722, 0.6235], ["O", 0.8325, 0.1567, 0.9641], ["O", 0.118, 0.5256, 0.6781], ["O", 0.6623, 0.3303, 0.9626], ["Nd", 0.8213, 0.8419, 0.6552], ["Nd", 0.4656, 0.3371, 0.9312], ["O", 0.9059, 0.7009, 0.7449], ["O", 0.5461, 0.4019, 0.7495], ["O", 0.4786, 0.4047, 0.8452], ["Nd", 0.2752, 0.3678, 0.8681], ["La", 0.5837, 0.02, 0.6501], ["La", 0.5275, 0.494, 0.7959], ["O", 0.0951, 0.2221, 0.6942], ["O", 0.1668, 0.8117, 0.967], ["O", 0.0386, 0.5078, 0.9646], ["O", 0.5392, 0.7236, 0.8106], ["Nd", 0.8599, 0.4557, 0.9316], ["O", 0.6467, 0.8231, 0.9616], ["O", 0.9968, 0.0124, 0.6227], ["O", 0.0253, 0.7995, 0.9062], ["Nd", 0.2573, 0.9553, 0.9308], ["Nd", 0.0209, 0.9545, 0.8693], ["Nd", 0.3932, 0.7675, 0.7228], ["O", 0.8096, 0.1566, 0.62], ["O", 0.8403, 0.6465, 0.9647]]}, "definitions": "The barrier for holes is the channel's valence edge less the insulator's, and that for electrons is the insulator's conduction edge less the channel's. By our own rule, the glass's valence edge passes over one filled level for every 20 anions, which in oxides usually puts it 0.2 to 0.7 eV under the highest, and with nitrogen can put it further. Its conduction edge passes over up to as many empty levels that are spread over fewer than ten atoms.", "notes_on_the_results": {"caveats": ["Half or more of this design's stacks partly crystallised, so its mean barriers aren't those of a wholly amorphous insulator."]}, "run_times": ["r²SCAN and HSE06 on the channel's crystal in our DFT code (8 atoms): 8 s on 16 vCPUs (Intel Xeon).", "melt, quench and vibrations of the glass with PET-MAD, 6 runs (95 atoms): 1,257 to 1,837 s each on 4 vCPUs (AMD EPYC).", "r²SCAN relaxation of the glass in our DFT code, 6 runs (95 atoms): 198 to 1,116 s each on 16 vCPUs (Intel Xeon).", "levels of the glass in our DFT code, once with HSE06 and twice with dielectric-dependent PBE0, 6 runs (95 atoms): 333 to 996 s each on 16 vCPUs (AMD EPYC, Intel Xeon).", "melt and quench of the insulator on the channel with PET-MAD, 10 runs (265 atoms): 1,030 to 1,501 s each on 16 vCPUs (AMD EPYC).", "r²SCAN relaxation of the stack in our DFT code, 10 runs (361 atoms): 321 to 881 s each on 16 vCPUs (Intel Xeon)."]}